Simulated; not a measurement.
{"formula": "BaMg2Al2N4", "space_group": "Cm", "property": "Seebeck coefficient against doping and temperature", "of": {"carriers": "electrons"}, "method": {"name": "Boltzmann equation at a constant relaxation time, on r²SCAN's bands with spin–orbit coupling", "program": "The DFT code and BoltzTraP2 26.3.1", "known_error": "In our only tests with gaps over 1 eV in r²SCAN, on three oxides and TiCoSb, whose gaps reach 2.2 eV, it fell short of all 14 measured coefficients, typically by a third."}, "notes": ["BoltzTraP2 interpolated the bands from 607 k-points that symmetry leaves distinct, and misses further points near the edges by about 1 meV.", "Each mass is that of one parabolic band with as many electrons and the same conductivity or Seebeck coefficient.", "The values without an axis are for grains of all orientations side by side. In so low a symmetry the axes are the conductivity's principal ones, which are found anew at each doping and temperature.", "While one sign of carrier conducts, the coefficient depends on how the relaxation time changes with energy, and not on its length. The second set of values has scattering in proportion to the density of states, which in doped crystals missed measurements by more, nearly always falling short, and sometimes had the wrong sign.", "The highest power factor is sought among the dopings of 10¹⁷ to 10²¹ per cm³ that give the coefficient the carriers' own sign, and leave the Fermi level within 0.5 eV of the gap.", "Doping only moves the Fermi level in the static crystal's bands, which is crude at 10²¹ per cm³. Phonon drag and polarons are left out, and whether the crystal can be so doped or so heated isn't calculated.", "The remaining notes are on the crystal's structure and ground state.", "The gap in r²SCAN is typically 20 to 30% too narrow, by our tests."], "caution": "The crystal's structure or ground state is in some doubt; see the notes after the results.", "structure": {"cell": {"a": 11.581, "b": 3.387, "c": 8.254, "beta": 134.47}, "sites": [["Ba", "2a", 0, 0, 0], ["Mg", "2a", 0.1838, 0, 0.8214], ["Mg", "2a", 0.3785, 0, 0.5513], ["Al", "2a", 0.6459, 0, 0.4567], ["Al", "2a", 0.8155, 0, 0.1887], ["N", "2a", 0.2256, 0, 0.6176], ["N", "2a", 0.4151, 0, 0.2161], ["N", "2a", 0.6161, 0, 0.8714], ["N", "2a", 0.7601, 0, 0.357]], "relaxed_in": "r²SCAN", "starting_structure": "a calculated one, made by putting other elements into a structure from the Materials Project or the Crystallography Open Database and relaxing it with the learned potential PET-OMat"}, "values": {"net_doping_per_cm3": [1e+18, 1e+19, 1e+20, 1e+21], "seebeck_coefficient_microvolt_per_K": {"300 K": [-503, -307, -132, -37], "600 K": [-598, -401, -212, -70], "900 K": [-654, -456, -263, -97]}, "seebeck_coefficient_with_scattering_by_density_of_states_microvolt_per_K": {"300 K": [-451, -258, -93, -31], "600 K": [-542, -346, -160, -53], "900 K": [-599, -401, -211, -75]}, "seebeck_coefficient_by_axis_microvolt_per_K": {"best conducting": {"300 K": [-503, -307, -132, -39], "600 K": [-599, -402, -213, -71], "900 K": [-656, -458, -265, -97]}, "second": {"300 K": [-495, -300, -125, -32], "600 K": [-587, -389, -200, -68], "900 K": [-641, -443, -251, -99]}, "third": {"300 K": [-513, -317, -137, -30], "600 K": [-602, -404, -213, -63], "900 K": [-654, -456, -262, -93]}}, "conductivity_over_relaxation_time_1e18_per_ohm_m_s": {"300 K": [0.042, 0.42, 4.1, 37], "600 K": [0.041, 0.4, 4.0, 37], "900 K": [0.039, 0.39, 3.9, 36]}, "conductivity_over_relaxation_time_by_axis_1e18_per_ohm_m_s": {"best conducting": {"300 K": [0.097, 0.97, 9.5, 89], "600 K": [0.094, 0.94, 9.3, 88], "900 K": [0.092, 0.92, 9.1, 86]}, "second": {"300 K": [0.016, 0.16, 1.5, 11], "600 K": [0.014, 0.14, 1.4, 11], "900 K": [0.013, 0.13, 1.3, 11]}, "third": {"300 K": [0.012, 0.12, 1.3, 11], "600 K": [0.013, 0.13, 1.3, 11], "900 K": [0.012, 0.12, 1.2, 10]}}, "fermi_level_above_the_conduction_band_bottom_eV": {"300 K": [-0.09, -0.02, 0.06, 0.29], "600 K": [-0.23, -0.11, 0.03, 0.29], "900 K": [-0.39, -0.21, -0.02, 0.28]}, "conductivity_mass_in_electron_masses": {"300 K": [0.68, 0.68, 0.69, 0.76], "600 K": [0.7, 0.7, 0.7, 0.77], "900 K": [0.72, 0.72, 0.73, 0.78]}, "seebeck_mass_in_electron_masses": {"300 K": [1.1, 1.1, 1.1, 1.2], "600 K": [1.1, 1.1, 1.1, 1.2], "900 K": [1.2, 1.2, 1.2, 1.2]}, "highest_power_factor_over_relaxation_time_1e10_W_per_m_K2_s": {"300 K": 7.1, "600 K": 22, "900 K": 38}, "doping_at_that_power_factor_per_cm3": {"300 K": 1e+20, "600 K": 4e+20, "900 K": 5e+20}, "seebeck_coefficient_at_that_power_factor_microvolt_per_K": {"300 K": -124, "600 K": -121, "900 K": -142}, "gap_of_these_bands_eV": 2.66}, "ground_state": {"method": "r²SCAN", "program": "dft", "energy_above_hull_meV_per_atom": 6, "magnetic_order": "none"}, "notes_on_the_results": {"notes": ["The bands have a gap of 2.66 eV, against a gap of 2.65 eV without spin–orbit coupling.", "Within 0.3 eV of their bottom, the conduction bands have minima at the zone-boundary point k = (1, 0, 0) (one valley). Here k is in the reciprocal axes of the conventional cell. Valleys with a barrier of under 15 meV between them count as one.", "The remaining notes are on the crystal's structure and ground state.", "The crystal lies 6 meV per atom above another structure of this formula, one from our own calculations in space group P4/m."]}, "run_times": {"this_property": ["r²SCAN+SOC single point with band energies, 3 runs (9 atoms, 81 k-points): from 15 s (bands at 104 k-points) to 29 s (bands at 302 k-points) on 16 vCPUs (AMD EPYC), summing to 59 s.", "BoltzTraP2, band interpolation and Boltzmann transport (9 atoms, 14 bands, 607 irreducible k-points): 13 s on 4 vCPUs (AMD EPYC).", "BoltzTraP2, band interpolation and search for valleys (9 atoms, 14 bands, 607 irreducible k-points): 8 s on 4 vCPUs (AMD EPYC).", "Together these used 17 vCPU-minutes."]}}